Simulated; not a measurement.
{"formula": "Fe5W(PO4)6", "space_group": "P1", "property": "refractive index and optical absorption", "method": {"name": "r²SCAN+U by independent particles, moved to HSE06's gap, without excitons, local fields, phonons or spin–orbit coupling", "program": "dft", "known_error": "We have no test on magnets, and in our tests on 54 other crystals with direct gaps over 1.2 eV, it missed the refractive index measured below the gap by 3% on average."}, "notes": ["In a magnet one shift for all transitions is crude, and those within an ion's own shell, which colour many such crystals, are missing. If p, d or f levels of W form a band edge, spin–orbit coupling mixes them, which can brighten a weak or forbidden transition, though not one that parity forbids, and can shrink the spread between polarisations.", "Spin–orbit coupling, which is left out, may change the gap and this spectrum.", "The onsets share the error of HSE06's gap. In our tests on 44 magnetic insulators of 3d metals, HSE06 missed the measured gap, mostly an edge of absorption, by 0.7 eV on average, and was usually too wide.", "Coordinates of k are in the reciprocal axes of the conventional cell.", "The remaining notes are on the crystal's structure and ground state.", "The gap in r²SCAN+U may be too narrow, but a U on Mo or W can also open a gap in a crystal that is really a metal.", "The magnetic orders were compared without spin–orbit coupling, which is strong on W, and can change which is lowest.", "r²SCAN+U can choose the wrong magnetic order, or give one to a crystal that really has none.", "With a U, an order of the d orbitals can distort a crystal far more than it really does."], "caution": "Some of these results are doubtful; see the notes after them.", "structure": {"cell": {"a": 8.447, "b": 8.522, "c": 8.527, "alpha": 60.73, "beta": 61.03, "gamma": 61.02}, "sites": [["Fe", "1a", 0, 0, 0], ["Fe", "1a", 0.1407, 0.1432, 0.1412], ["Fe", "1a", 0.5007, 0.5021, 0.501], ["Fe", "1a", 0.6428, 0.6457, 0.6446], ["Fe", "1a", 0.7858, 0.7906, 0.7906], ["W", "1a", 0.287, 0.2899, 0.2895], ["P", "1a", 0.0969, 0.6934, 0.3984], ["P", "1a", 0.1886, 0.6076, 0.8917], ["P", "1a", 0.3967, 0.0997, 0.694], ["P", "1a", 0.603, 0.8934, 0.1889], ["P", "1a", 0.6936, 0.3989, 0.1004], ["P", "1a", 0.8895, 0.1906, 0.607], ["O", "1a", 0.0289, 0.6369, 0.8363], ["O", "1a", 0.0547, 0.2129, 0.4067], ["O", "1a", 0.0874, 0.8828, 0.2342], ["O", "1a", 0.1443, 0.531, 0.3277], ["O", "1a", 0.1473, 0.7587, 0.963], ["O", "1a", 0.2087, 0.4082, 0.0579], ["O", "1a", 0.2346, 0.0859, 0.8849], ["O", "1a", 0.2534, 0.6452, 0.4675], ["O", "1a", 0.3255, 0.1446, 0.5321], ["O", "1a", 0.3854, 0.5884, 0.7362], ["O", "1a", 0.4011, 0.0586, 0.21], ["O", "1a", 0.4628, 0.2578, 0.6451], ["O", "1a", 0.532, 0.3254, 0.1462], ["O", "1a", 0.5535, 0.906, 0.7007], ["O", "1a", 0.5853, 0.7359, 0.3831], ["O", "1a", 0.6322, 0.8402, 0.0296], ["O", "1a", 0.6444, 0.4648, 0.2575], ["O", "1a", 0.6973, 0.5562, 0.9075], ["O", "1a", 0.7337, 0.386, 0.5855], ["O", "1a", 0.7545, 0.9668, 0.1479], ["O", "1a", 0.836, 0.0304, 0.6369], ["O", "1a", 0.8863, 0.237, 0.0887], ["O", "1a", 0.9012, 0.699, 0.5535], ["O", "1a", 0.9613, 0.1505, 0.7583]], "relaxed_in": "r²SCAN+U (U = 2.5 eV on Fe and 3 eV on W)", "starting_structure": "a calculated one from the Materials Project"}, "values": {"refractive_index_at_long_wavelengths": 1.86, "electronic_permittivity": 3.46, "refractive_index_at_589_nm": 1.98, "refractive_index_at_589_nm_by_polarisation": {"at 57° from a": 1.93, "at 54° from b": 1.95, "at 34° from a": 2.06}, "birefringence_at_long_wavelengths": 0.044, "birefringence_at_589_nm": 0.134, "abbe_number": null, "onset_of_direct_absorption_at_1_per_μm_eV": 1.95, "onset_above_band_gap_eV": 0.02, "onset_of_direct_absorption_at_10_per_μm_eV": 3.61, "direct_absorption_at_589_nm_per_μm": 0.83, "efficiency_of_an_ideal_solar_cell_0.5_μm_thick_by_direct_absorption_percent": 14.7}, "ground_state": {"method": "r²SCAN+U", "program": "dft", "energy_above_hull_meV_per_atom": 25, "magnetic_order": "ferrimagnetic", "kind_of_order_is_decided_in_this_method": false}, "notes_on_the_results": {"notes": ["Every transition is moved up by 0.31 eV, which makes the least direct gap 1.95 eV, as in HSE06. That is also its band gap, to within 0.02 eV.", "The transition across r²SCAN+U's least direct gap, at a point near k = (0.19, −0.02, 0.36), is weak: its Kane energy 2|p|²/m is 0.01 eV, as a mean over polarisations. No transition at that point up to 3.0 eV higher has a mean Kane energy of 1 eV.", "Some polarisation reaches 1 per μm at 1.95 eV, but from 2.81 to 3.17 eV none does, and only at 3.32 eV do they all. The first polarisation lies at 34° from a and the last at 22° from b, 15° apart. In between, the strongest absorption falls back to 0.04 per μm, at 3.04 eV.", "Up to 9 eV, the mean ε₂, smoothed by 0.1 eV, has peaks of 0.32 at 2.2 eV and 2.2 at 4.7 eV.", "Light of 589 nm lies above the direct gap, so the index there is the real part of a complex one, which we haven't tested and which can change fast with the wavelength. The mean index doesn't rise from 656 nm to 486, where it is 1.97 and 1.93, so it has no Abbe number.", "Sunlight (AM1.5G) offers 16.1 mA/cm² above the band gap of 1.93 eV, of which a film 500 nm thick on a mirror, with no reflection at its front, absorbs 9.8. With only the radiative loss of a perfect absorber with that gap, a film's efficiency would be 14.7%.", "A weaker band lies below the main absorption, and the onset at 1 per μm may be either's.", "HSE06 can hold up moments and open a false gap in a compound of a 4d or 5d metal that is really a metal, as many ruthenates and molybdates are.", "The remaining notes are on the crystal's structure and ground state.", "The crystal's structure is within 0.1 Å of space group R3.", "The crystal's relaxation began in space group R3 with 36 atoms in the primitive cell, and didn't keep that symmetry.", "The magnetic order is undecided, since the lowest states are too close to rank with confidence."]}, "run_times": {"this_property": ["HSE06 single point with band energies, 2 runs (36 atoms, 3×3×3 k-mesh, bands at 10 k-points, spin-polarised): 3.2 to 4.9 min each on 32 vCPUs (AMD EPYC).", "PBEsol+U single point, 2 runs (36 atoms, 8 k-points, spin-polarised): 35 to 42 s each on 4 vCPUs (AMD EPYC).", "PBEsol+U search for the lowest filling of the orbitals (36 atoms, 8 k-points, spin-polarised, light settings): 11 min on 4 vCPUs (AMD EPYC).", "r²SCAN+U single point with independent-particle optics (36 atoms, 90 k-points, 45-point k-mesh for the optics, 269 bands, k·p interpolation between the k-points, spin-polarised): 4.6 min on 16 vCPUs (AMD EPYC).", "r²SCAN+U single point with independent-particle optics (36 atoms, 90 k-points, 1 k-point for the optics, 80 empty bands, spin-polarised): 7.3 min on 16 vCPUs (AMD EPYC).", "Together these used 8.3 vCPU-hours."]}}